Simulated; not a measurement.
{"formula": "YAu3", "space_group": "Pmmn", "property": "cell", "units": {"volume": "Å³ per atom", "a": "Å", "b": "Å", "c": "Å"}, "notes": ["A calculated cell leaves out zero-point and thermal expansion, unless its method names them.", "The starting structure is a calculated one from the Materials Project, with 8 atoms in the primitive cell.", "A method without structure_from relaxed the crystal itself. Its time sums all of its runs on this crystal, with any search of magnetic orders. A method with structure_from starts from that ground state, whose runs its time leaves out, and so does one with relaxed_again_from, which then relaxes the crystal by its own method. Runs on elements and free atoms, which many crystals share, are mostly left out too. Machines differ, so like runs' times can differ severalfold. K-points are counted before symmetry."], "calculated": {"learned potentials": [{"method": "MACE-MPA-0 (a learned potential that was trained on PBE), at its own relaxed structure and not DFT's", "program": "UPET 0.3.1; MACE 0.3.16; ASE 3.30", "calculation": "a look by learned potentials", "values": {"volume": 20.32}, "vCPU_hours": 0.21, "longest_run": "The learned potentials MACE-MPA-0, PET-MAD, PET-OMat and PET-OMATPES, relaxation in each (1 atom): 28 s on 4 vCPUs (AMD EPYC)", "time_is_shared_with": ["PET-MAD", "PET-OMATPES", "PET-OMat"]}, {"method": "PET-MAD (a learned potential that was trained on r²SCAN), at its own relaxed structure and not DFT's", "program": "UPET 0.3.1; MACE 0.3.16; ASE 3.30", "calculation": "a look by learned potentials", "values": {"volume": 20.09}, "vCPU_hours": 0.21, "longest_run": "The learned potentials MACE-MPA-0, PET-MAD, PET-OMat and PET-OMATPES, relaxation in each (1 atom): 28 s on 4 vCPUs (AMD EPYC)", "time_is_shared_with": ["PET-OMATPES", "PET-OMat", "MACE-MPA-0"]}, {"method": "PET-OMat (a learned potential that was trained on PBE), at its own relaxed structure and not DFT's", "program": "UPET 0.3.1; MACE 0.3.16; ASE 3.30", "calculation": "a look by learned potentials", "values": {"volume": 20.18}, "vCPU_hours": 0.21, "longest_run": "The learned potentials MACE-MPA-0, PET-MAD, PET-OMat and PET-OMATPES, relaxation in each (1 atom): 28 s on 4 vCPUs (AMD EPYC)", "time_is_shared_with": ["PET-MAD", "PET-OMATPES", "MACE-MPA-0"]}, {"method": "PET-OMATPES (a learned potential that was trained on r²SCAN), at its own relaxed structure and not DFT's", "program": "UPET 0.3.1; MACE 0.3.16; ASE 3.30", "calculation": "a look by learned potentials", "values": {"volume": 19.87}, "vCPU_hours": 0.21, "longest_run": "The learned potentials MACE-MPA-0, PET-MAD, PET-OMat and PET-OMATPES, relaxation in each (1 atom): 28 s on 4 vCPUs (AMD EPYC)", "time_is_shared_with": ["PET-MAD", "PET-OMat", "MACE-MPA-0"]}], "the local density approximation": [{"method": "LDA", "program": "our DFT code", "values": {"volume": 18.59, "a": 4.927, "b": 5.982, "c": 5.046}, "vCPU_hours": 0.2, "longest_run": "Our DFT code, LDA single point with band energies (8 atoms, 300 k-points, bands at 270 k-points): 39 s on 4 vCPUs (AMD EPYC)"}], "GGAs": [{"method": "BLYP", "program": "our DFT code", "values": {"volume": 21.84, "a": 5.144, "b": 6.572, "c": 5.169}, "vCPU_hours": 0.17, "longest_run": "Our DFT code, BLYP single point with band energies (8 atoms, 240 k-points, bands at 230 k-points): 48 s on 4 vCPUs (AMD EPYC)"}, {"method": "PBE", "program": "VASP 6.6.1", "values": {"volume": 20.22, "a": 5.053, "b": 6.215, "c": 5.151}}, {"method": "PBE", "program": "our DFT code", "values": {"volume": 20.22, "a": 5.046, "b": 6.223, "c": 5.153}, "vCPU_hours": 0.2, "longest_run": "Our DFT code, PBE single point with band energies (8 atoms, 256 k-points, bands at 255 k-points): 40 s on 4 vCPUs (AMD EPYC)"}, {"method": "PBEsol", "program": "our DFT code", "values": {"volume": 19.13, "a": 4.968, "b": 6.054, "c": 5.09}, "vCPU_hours": 0.15, "longest_run": "Our DFT code, PBEsol single point with band energies (8 atoms, 300 k-points, bands at 255 k-points): 45 s on 4 vCPUs (AMD EPYC)"}, {"method": "PBEsol", "program": "VASP 6.6.1", "values": {"volume": 19.14, "a": 4.966, "b": 6.064, "c": 5.086}}, {"method": "revPBE", "program": "our DFT code", "values": {"volume": 20.69, "a": 5.085, "b": 6.288, "c": 5.178}, "vCPU_hours": 0.19, "longest_run": "Our DFT code, revPBE single point with band energies (8 atoms, 256 k-points, bands at 250 k-points): 43 s on 4 vCPUs (AMD EPYC)"}, {"method": "RPBE", "program": "our DFT code", "values": {"volume": 20.89, "a": 5.092, "b": 6.328, "c": 5.186}, "vCPU_hours": 0.17, "longest_run": "Our DFT code, RPBE single point with band energies (8 atoms, 256 k-points, bands at 250 k-points): 55 s on 4 vCPUs (AMD EPYC)"}], "GGAs with dispersion forces": [{"method": "BEEF-vdW", "program": "VASP 6.6.1", "values": {"volume": 20.87, "a": 5.079, "b": 6.32, "c": 5.201}}, {"method": "optB86b-vdW", "program": "VASP 6.6.1", "values": {"volume": 19.68, "a": 5.006, "b": 6.151, "c": 5.111}}, {"method": "PBE+D3", "program": "our DFT code", "values": {"volume": 19.36, "a": 4.98, "b": 6.086, "c": 5.111}, "vCPU_hours": 0.19, "longest_run": "Our DFT code, PBE+D3 single point with band energies (8 atoms, 300 k-points, bands at 255 k-points): 44 s on 4 vCPUs (AMD EPYC)"}, {"method": "rev-vdW-DF2", "program": "VASP 6.6.1", "values": {"volume": 19.74, "a": 5.013, "b": 6.155, "c": 5.119}}, {"method": "revPBE+D3", "program": "our DFT code", "values": {"volume": 19.04, "a": 4.952, "b": 6.035, "c": 5.097}, "vCPU_hours": 0.17, "longest_run": "Our DFT code, revPBE+D3 single point with band energies (8 atoms, 300 k-points, bands at 270 k-points): 45 s on 4 vCPUs (AMD EPYC)"}, {"method": "rVV10", "program": "VASP 6.6.1", "values": {"volume": 20.77, "a": 5.078, "b": 6.293, "c": 5.199}}, {"method": "vdW-DF-cx", "program": "VASP 6.6.1", "values": {"volume": 19.28, "a": 4.974, "b": 6.089, "c": 5.092}}, {"method": "vdW-DF2", "program": "VASP 6.6.1", "values": {"volume": 22.73, "a": 5.172, "b": 6.666, "c": 5.274}}, {"method": "vdW-DF3-opt2", "program": "VASP 6.6.1", "values": {"volume": 19.66, "a": 5.007, "b": 6.141, "c": 5.114}}], "meta-GGAs": [{"method": "LAK", "program": "VASP 6.6.1", "values": {"volume": 21.62, "a": 5.098, "b": 6.535, "c": 5.192}}, {"method": "MS2", "program": "VASP 6.6.1", "values": {"volume": 19.24, "a": 4.973, "b": 6.072, "c": 5.096}}, {"method": "revTPSS", "program": "VASP 6.6.1", "values": {"volume": 19.24, "a": 4.965, "b": 6.068, "c": 5.108}}, {"method": "r²SCAN", "program": "our DFT code", "values": {"volume": 19.83, "a": 5.017, "b": 6.195, "c": 5.105}, "vCPU_hours": 0.23, "longest_run": "Our DFT code, r²SCAN single point (8 atoms, 560 k-points): 16 s on 4 vCPUs (AMD EPYC)"}, {"method": "r²SCAN", "program": "VASP 6.6.1", "values": {"volume": 19.84, "a": 5.023, "b": 6.202, "c": 5.097}}, {"method": "r²SCAN", "program": "ABINIT 10.8.3", "values": {"volume": 19.86, "a": 5.021, "b": 6.2, "c": 5.103}}, {"method": "r²SCAN+D3", "program": "our DFT code", "values": {"volume": 19.44, "a": 4.984, "b": 6.128, "c": 5.092}, "vCPU_hours": 0.2, "longest_run": "Our DFT code, r²SCAN+D3 single point (8 atoms, 200 k-points, spin-polarised, light settings): 21 s on 4 vCPUs (AMD EPYC)"}, {"method": "r²SCAN+D4", "program": "our DFT code", "values": {"volume": 19.6, "a": 4.997, "b": 6.153, "c": 5.099}, "vCPU_hours": 0.24, "longest_run": "Our DFT code, r²SCAN+D4 single point (8 atoms, 588 k-points): 35 s on 4 vCPUs (AMD EPYC)"}, {"method": "r²SCAN+rVV10", "program": "our DFT code", "values": {"volume": 19.47, "a": 4.988, "b": 6.129, "c": 5.096}, "vCPU_hours": 0.29, "longest_run": "Our DFT code, r²SCAN+rVV10 single point (8 atoms, 200 k-points, spin-polarised, light settings): 26 s on 4 vCPUs (AMD EPYC)"}, {"method": "SCAN", "program": "VASP 6.6.1", "values": {"volume": 19.42, "a": 5.012, "b": 6.12, "c": 5.065}}], "hybrid functionals": [{"method": "B3LYP", "program": "our DFT code", "values": {"volume": 21.23, "a": 5.098, "b": 6.509, "c": 5.119}, "vCPU_hours": 3.3, "longest_run": "Our DFT code, B3LYP relaxation (8 atoms, 90 k-points, 6 steps): 11 min on 16 vCPUs (Intel Xeon)"}, {"method": "HSE06", "program": "our DFT code", "values": {"volume": 19.82, "a": 5.023, "b": 6.148, "c": 5.135}, "vCPU_hours": 1.5, "longest_run": "Our DFT code, HSE06 relaxation (8 atoms, 90 k-points, 6 steps): 4.7 min on 16 vCPUs (Intel Xeon)"}, {"method": "HSE06+D3", "program": "our DFT code", "values": {"volume": 18.74, "a": 4.92, "b": 6.042, "c": 5.043}, "vCPU_hours": 0.95, "longest_run": "Our DFT code, HSE06+D3 relaxation (8 atoms, 72 k-points, 5 steps): 2.7 min on 16 vCPUs (AMD EPYC)"}, {"method": "HSEsol", "program": "our DFT code", "values": {"volume": 19.13, "a": 4.992, "b": 6.019, "c": 5.092}, "vCPU_hours": 1.4, "longest_run": "Our DFT code, HSEsol relaxation (8 atoms, 90 k-points, 7 steps): 4.4 min on 16 vCPUs (AMD EPYC)"}, {"method": "PBE0", "program": "our DFT code", "values": {"volume": 19.87, "a": 5.019, "b": 6.19, "c": 5.116}, "vCPU_hours": 1.3, "longest_run": "Our DFT code, PBE0 relaxation (8 atoms, 90 k-points, 4 steps): 4.1 min on 16 vCPUs (Intel Xeon)"}, {"method": "r²SCAN0", "program": "our DFT code", "values": {"volume": 19.75, "a": 4.989, "b": 6.244, "c": 5.071}, "vCPU_hours": 1.3, "longest_run": "Our DFT code, r²SCAN0 relaxation (8 atoms, 90 k-points, 4 steps): 4.1 min on 16 vCPUs (AMD EPYC)"}, {"method": "r²SCANh", "program": "our DFT code", "values": {"volume": 19.86, "a": 4.993, "b": 6.3, "c": 5.051}, "vCPU_hours": 1.5, "longest_run": "Our DFT code, r²SCANh relaxation (8 atoms, 90 k-points, 6 steps): 4.8 min on 16 vCPUs (AMD EPYC)"}]}, "without_a_value": [{"methods": ["HSE06 in VASP"], "why": "It gave no result. The cell is over our size limit for HSE06 in VASP, which counts its volume, electrons and k-points."}, {"methods": ["AM05 in VASP"], "why": "Our set-up doesn't run it."}, {"methods": ["optB88-vdW in VASP"], "why": "Our set-up doesn't run it."}, {"methods": ["r²SCAN-L in VASP"], "why": "Our set-up doesn't run it."}, {"methods": ["OFR2 in VASP"], "why": "Our set-up doesn't run it."}]}